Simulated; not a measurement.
{"formula": "NaAlSi2O6", "space_group": "C2/c", "property": "orbital make-up of the electronic states", "method": {"name": "r²SCAN, with Löwdin's projections of the states", "program": "our DFT code", "known_error": "In our tests on 61 crystals, our DFT code and VASP agreed within 0.05 eV on a centre and 1 point on a share nine times in ten, but another choice of orbitals often changes a share by 10 to 60% of itself, and typically moves a centre by 0.1 eV, or by 0.3 for an early metal's d and 0.7 for a metal's p."}, "notes": ["Our DFT code projects the states on free atoms' orbitals, made orthogonal by Löwdin's method, and our own script averages over energy, so counts and shares are approximate.", "A shell's centre is the mean energy of the middle 80% of its filled states, over all its element's atoms, and its marks are the means around their 10% and 90% points. Its count includes its share of the bonds, so a formally empty shell has one too.", "What a shell has below the lowest energy that is counted, as in the 2s bands of N, O and F, is left out, so its count can be short.", "Energies are from the valence-band top, and states are counted down to −12 eV. A shell may have gaps between its marks, so its centre is a mean and needn't be a level. Weight in a distant band can pull a mark far out, and the centre too.", "The shares of the highest filled and the lowest empty state are means over any states that are degenerate with them. Those within 0.3 eV can differ, since a flatter band nearby can outweigh that state.", "The remaining notes are on the crystal's structure and ground state.", "The gap in r²SCAN is typically 20 to 30% too narrow, by our tests."], "caution": "Some of these results are doubtful; see the notes after them.", "values": {"filled_shells": {"Al 3p": {"electrons_per_atom": 0.7, "centre_eV": -4.0, "lower_mark_eV": -5.8, "upper_mark_eV": -1.9}, "Si 3p": {"electrons_per_atom": 0.9, "centre_eV": -4.47, "lower_mark_eV": -6.6, "upper_mark_eV": -1.7}, "O 2p": {"electrons_per_atom": 5.2, "centre_eV": -2.62, "lower_mark_eV": -6.1, "upper_mark_eV": -0.4}}, "shares_within_0.3_eV_of_the_valence_band_top_percent": {"O 2p": 97, "Si 3p": 1, "the rest": 2}, "shares_within_0.3_eV_of_the_conduction_band_bottom_percent": {"O 2p": 3, "Si 3p": 2, "Al 3p": 1, "the rest": 95}, "shares_of_the_highest_filled_state_percent": {"O 2p": 97, "the rest": 2}, "shares_of_the_lowest_empty_state_percent": {"Si 3p": 1, "O 2p": 1, "the rest": 98}}, "structure": {"cell": {"a": 9.431, "b": 8.562, "c": 5.228, "beta": 107.63}, "sites": [["Na", "4e", 0, 0.1995, 0.25], ["Al", "4e", 0, 0.5936, 0.25], ["Si", "8f", 0.2093, 0.0936, 0.7716], ["O", "8f", 0.1092, 0.4237, 0.1284], ["O", "8f", 0.1385, 0.2635, 0.7055], ["O", "8f", 0.1463, 0.0075, 0.9935]], "relaxed_in": "r²SCAN", "starting_structure": "a measured one from the Crystallography Open Database"}, "ground_state": {"method": "r²SCAN", "program": "our DFT code", "energy_above_hull_meV_per_atom": 0, "magnetic_order": "none"}, "notes_on_the_results": {"notes": ["The rest of the states lies in shells that aren't named, such as most elements' outer s, or in no orbital, as between the atoms. At the conduction-band bottom it is so large that the named shells are a poor description. Most metals' empty p shells aren't projected on, so their neighbours' counts and shares take in part of that weight.", "The remaining notes are on the crystal's structure and ground state.", "Learned potentials relaxed some other structures of this formula and put them higher, and DFT didn't calculate them, so one may still be lower."]}, "run_times": {"this_property": ["Our DFT code, r²SCAN single point with density of states (20 atoms, 80 k-points, 891-point k-mesh for the density of states): 19 s on 16 vCPUs (AMD EPYC)."]}}